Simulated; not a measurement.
{"formula": "V2W5", "space_group": "C2/m", "property": "surface energy and work function", "of": {"face": "(3 1 -1)", "termination": "V2W5, with V2W5 at 2.20 Å beneath it as cut"}, "method": {"name": "r²SCAN on a slab", "program": "dft", "known_error": "In our r²SCAN tests, work functions were 0.2 eV too low on average and up to 0.7 (37 faces of 16 crystals), and five elements' mean surface energies within 21% of measurement; compounds' are untested."}, "notes": ["The surface stress is rough: in our test on one face of a metal, it went from 0.8 to 1.9 N/m with the mesh and the thickness.", "The cut breaks 29.2 W–W (2.70 to 3.12 Å), 25.0 V–W (2.68 to 3.14 Å) and 4.2 V–V (3.12 Å) bonds per nm², for the two new faces together.", "The slab is bare and stoichiometric. A learned potential (PET-OMat) chose its cut and starting positions, from which r²SCAN relaxed it. A reconstruction may have been missed, and no other thickness was tried.", "The values leave out spin–orbit coupling."], "values": {"surface_energy_J_per_m2": 3.42, "work_function_eV": 4.85, "tensile_surface_stress_averaged_over_directions_N_per_m": 4.5, "outer_atoms_move_out_from_slab_middle_A": {"W": -0.05, "V": -0.07}}, "structure": {"cell": {"a": 9.845, "b": 3.115, "c": 6.96, "beta": 98.12}, "sites": [["V", "4i", 0.4292, 0, 0.2866], ["W", "2a", 0, 0, 0], ["W", "4i", 0.1412, 0, 0.4306], ["W", "4i", 0.2851, 0, 0.8559]], "relaxed_in": "r²SCAN", "starting_structure": "a calculated one from the Alexandria database", "slab": {"atoms": 35, "thickness_A": 11.0, "surface_cell": {"a": 6.79, "b": 7.63, "gamma": 112.0}}}, "ground_state": {"method": "r²SCAN", "program": "dft", "energy_above_hull_meV_per_atom": 3, "magnetic_order": "none"}, "run_times": {"this_property": ["The learned potential PET-OMat, first guess at the structure, which DFT may not use (7 atoms): 7 s on 4 vCPUs (AMD EPYC).", "The learned potential PET-OMat, screening and relaxations of candidate slabs, 3 runs (at most 112 atoms): from 18 s (1 face) to 3.4 min (20 faces) on 16 vCPUs, summing to 4.0 min.", "r²SCAN relaxation in a fixed cell, 3 runs (35 atoms, cell with vacuum, 5 steps): from 51 s (30 k-points) to 1.8 min (36 k-points) on 16 vCPUs (Intel Xeon), summing to 3.5 min.", "r²SCAN single point, 6 runs: from 36 s (7 atoms, 1,920 k-points) to 1.9 min (35 atoms, 72 k-points, cell with vacuum) on 16 vCPUs (Intel Xeon), summing to 6.5 min.", "Together these used 3.8 vCPU-hours.", "These runs were for 3 cuts of its faces together."]}}